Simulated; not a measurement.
{"property": "capture of carriers at a defect's level", "host": "wurtzite AlN", "formula": "AlN", "space_group": "P6_3mc", "defect": "Ge on a site of Al next to Zn on a site of Al", "symbol": "Ge_Al–Zn_Al", "level": "(+1/0)", "series": ["Capture at the levels of Ge_Al–Zn_Al in wurtzite AlN", "Capture at the (+1/0) level of Ge_Al in wurtzite AlN, alone and with a neighbouring defect", "Capture at the (+1/0) level of Zn_Al in wurtzite AlN, alone and with a neighbouring defect"], "method": "Every value is calculated by DFT, and not measured, in our plane-wave PAW DFT code. Each is under its method's name: the screened hybrid HSE06; DD-r²SCAN, which is r²SCAN with a share of 1/ε∞ = 0.236 of unscreened exact exchange; the middle-range hybrid HISS; or plain r²SCAN, whose gap is too narrow. The cell has 160 sites, on r²SCAN's lattice, with one mean-value k-point and smooth cutoffs centred on 480 eV (HSE06 and HISS) and 510 eV (DD-r²SCAN and r²SCAN). Each charge's start came from a search of many sites, shapes and spins in r²SCAN and HSE06, on an earlier build. HSE06 relaxed those starts. To find two states that a downhill path joins, one charge's structure is then given the other charge and relaxed. Each method relaxed both states at those spins, and followed each along the line through the minima, with closed shells kept unpolarised. Lower electronic states were searched for at both minima's structures, and not at the other points. The points take a looser SCF tolerance than the default, which moved a test's energy by under 0.2 meV. Where the carrier leaves its orbital on the defect, the difference of the two curves is extended as a straight line. Levels have Kumagai and Oba's correction (Phys. Rev. B 89, 195205), and count from that method's own band edges. The ions beyond the cell are added, as a second vibration that a point charge displaces, to the relaxation energies, Huang–Rhys factors, light, barriers and cross-sections. Cross-sections follow Alkauskas, Yan and Van de Walle (Phys. Rev. B 90, 075202), on each method's anharmonic curves. All take HSE06's electron–phonon coupling with the bands within 26 meV of the edge, uncorrected for the cell's charge, and a point charge's Sommerfeld factor at HSE06's harmonic mean mass. That analysis is by our own code. There is no spin–orbit coupling, dispersion term, vibrational entropy or narrowing of the gap by vibrations.", "lab_check": {"result": "This kind missed most of the marks that were set before it was compared with measurements. Only its levels passed. The figures are HSE06's, mostly for Si, Ge and GaN, and no gate oxide or silicon nitride was checked.", "levels": "Passed in HSE06 and DD-r²SCAN, and missed in the other two. 55 of 57 were found, and missed by 0.13 eV on average (10% of the gap), and by up to 0.67. DD-r²SCAN's missed by 0.13, HISS's by 0.18 and r²SCAN's by 0.28. Differences within a host missed by 0.14 eV, which is 90% of their mean size, though those over 0.2 eV had the right sign in 93% of pairs. The only three in oxides (Ga₂O₃ and ZnO) were all about 0.4 eV too shallow (34 to 71% of their depth). HSE06's gaps of GaN and AlN are 8% too narrow, and the other hybrids' 5 to 16% too wide. Oxides' gaps may be further off.", "relaxation_energies": "Missed. 20 were too large by 0.17 eV on average (53% of the measured mean), as an offset and not a factor, and the other hybrids' were larger still. In GaN about 0.07 eV of that comes from how the measured ones are defined. Changes within a host were good to 28%, and those over 0.1 eV had the right sign in 96% of pairs. Ten phonon energies were 37% too low, largely as they leave out the ions beyond the cell.", "light": "Missed. All 16 energies were too low, by 0.45 eV on average (17%; DD-r²SCAN's missed by 12% and HISS's by 11%) and by up to 1.3 in ZnO, though changes over 0.2 eV within a host all had the right sign. Ten widths in GaN were within 11% on average, but their order was unreliable.", "cross_sections": "Missed badly. 30 of 44 got a value. The 16 that release under three times their relaxation energy were off by a median factor of 10, and by up to 10⁵. The other 14 were off by a median factor of about 6,000, and by up to 10¹⁰ or more, nearly all too low, as were all 7 at attractive centres.", "barriers": "Missed. The cross-sections' own had a value for only 11, which missed by 0.02 eV on average, or as much as their size. Of the 16 classical barriers on the curves, 8 were under 0.1 eV, and the rest were 0.12 to 2.3 eV. So a high barrier or a small cross-section here doesn't show that the real capture is slow."}, "known_error": "A random sample, of 69 levels of 25 defects, was repeated in HSE06 in a cell about twice as large, at one k-point. In gaps over 2 eV the levels moved by 0.3% of the gap on average, the relaxation energies by 1.5% of their mean and the barriers by 5% of theirs. In narrower gaps those were 1.3%, 7% and 27%, the last mostly in a few cases. Cross-sections typically moved under twofold, but at worst by over 10⁵ (in Ge). By the later, fuller set of those repeats, about one in nine distances between the minima, and one in seven Huang–Rhys factors, moved by 10% or more. Searching 26 crossings in all coordinates changed their barriers by about 20% of their mean, and lowered 5 by over 0.1 eV. In a small cell, VASP's HSE06 repeated 172 sums of the two relaxation energies to 0.3% of their mean in the wider gaps, and to 0.5% in the narrower. In one more it ended in another electronic state, and was 55% higher. A barrier that rests on an extended curve is rough. Searching 61 defects again, with three times the random moves, found a lower state at 7 of their 183 stable charges (4%).", "definitions": "Q is the mass-weighted distance along the straight line from the higher charge's minimum (x = 0) to the lower's (x = 1). A charge's relaxation energy is its energy at the other's structure above its own minimum. Its phonon energy is from the cell's curvature along Q about that minimum, and its Huang–Rhys factor counts the phonons in its relaxation. A barrier on the curves is the least classical energy at which the two states meet, with the carrier at its band's edge. Tunnelling or a crossing off the line can make a real activation energy far lower, and a repulsive centre's field adds to it. Marcus's is (released − λ)²/4λ, for the mean relaxation energy λ, where the two are within twofold. A capture is inverted if it releases more than the final charge's relaxation energy. Light's energies are vertical ones, between the level and that band's edge. They're given where they lie in the gap and both charges keep the carrier on the defect, and don't show that it glows. A width is at half height, for a Gaussian. It takes one vibration along the line for all those in the cell, and so is narrower than they would give wherever soft and stiff ones both take part. A cross-section is for direct capture by many phonons alone, into one final structure, and is the coefficient over √(3kT/m), with the density-of-states mass. It leaves out capture through excited or hydrogen-like states, other vibrations, Auger capture and light, so a real one can be far larger. The carrier is taken to be in its band, though many oxides trap holes by themselves. A host's atom between the sites, with an empty site beside it, has sometimes just swung aside by about 1 Å, with its bonds whole. A small v is a vacancy.", "band_gap_eV": {"HSE06": 5.59, "DD-r²SCAN": 6.65, "HISS": 6.62, "r²SCAN": 4.91}, "level_above_valence_band_eV": {"HSE06": 0.41, "DD-r²SCAN": 0.9, "HISS": 0.8, "r²SCAN": 0.08}, "distance_between_the_minima_u½Å": {"HSE06": 1.58, "DD-r²SCAN": 1.86, "HISS": 2.1, "r²SCAN": 1.04}, "longest_move_of_an_atom_Å": {"HSE06": 0.16, "DD-r²SCAN": 0.2, "HISS": 0.23, "r²SCAN": 0.1}, "part_of_each_relaxation_energy_from_ions_beyond_the_cell_eV": 0.2, "states": [{"charge": 1, "net_spin_μB": 1, "structure_in_HSE06": "One Ge lies on a 4-fold site of Al, with 4 N at 1.83 to 1.88 Å. One Zn lies on a 4-fold site of Al, with 4 N at 1.95 to 2.22 Å. Those two atoms are 3.15 Å apart.", "relaxation_is_a_rough_one_from_an_extended_curve_in": "r²SCAN", "relaxation_energy_eV": {"HSE06": 0.56, "DD-r²SCAN": 0.68, "HISS": 0.78, "r²SCAN": 0.4}, "phonon_energy_meV": {"HSE06": 36, "DD-r²SCAN": 34, "HISS": 33, "r²SCAN": 40}, "Huang_Rhys_factor": {"HSE06": 12.0, "DD-r²SCAN": 16.0, "HISS": 19.0, "r²SCAN": 6.7}}, {"charge": 0, "net_spin_μB": 0, "structure_in_HSE06": "One Ge lies on a 4-fold site of Al, with 4 N at 1.83 to 1.88 Å. One Zn lies on a 4-fold site of Al, with 4 N at 2.00 to 2.06 Å. Those two atoms are 3.14 Å apart.", "relaxation_energy_eV": {"HSE06": 0.75, "DD-r²SCAN": 0.9, "HISS": 1.02, "r²SCAN": 0.5}, "phonon_energy_meV": {"HSE06": 45, "DD-r²SCAN": 44, "HISS": 43, "r²SCAN": 49}, "Huang_Rhys_factor": {"HSE06": 14.0, "DD-r²SCAN": 18.0, "HISS": 21.0, "r²SCAN": 7.9}}], "electron_capture": {"reaction": "Ge_Al–Zn_Al(+1) + e⁻ → Ge_Al–Zn_Al(0)", "centre": "attractive", "energy_released_eV": {"HSE06": 5.18, "DD-r²SCAN": 5.75, "HISS": 5.82, "r²SCAN": 4.83}, "barrier_on_the_curves_eV": {"HSE06": "over 2.5", "DD-r²SCAN": "over 2.5", "HISS": "over 2.5", "r²SCAN": "over 2.5"}, "Marcus's_barrier_eV": {"HSE06": "over 2.5", "DD-r²SCAN": "over 2.5", "HISS": "over 2.5", "r²SCAN": "over 2.5"}, "emitted_light_eV": {"HSE06": 4.44, "DD-r²SCAN": 4.85, "HISS": 4.8, "r²SCAN": 4.33}, "its_width_at_0_K_eV": {"HSE06": 0.52, "DD-r²SCAN": 0.54, "HISS": 0.55, "r²SCAN": 0.47}, "absorbed_light_that_frees_the_carrier_eV": {"DD-r²SCAN": 6.42, "HISS": 6.6}, "doubts_on_the_cross_section": "In HSE06 the capture releases over three times its relaxation energy, where one vibration gives far too little, and other routes usually take over. An attractive centre often captures much faster through its hydrogen-like states.", "direct_multiphonon_cross_section_at_300_K_cm²": {"HSE06": "under 1e-24", "DD-r²SCAN": "under 1e-24", "HISS": "under 1e-24", "r²SCAN": "under 1e-24"}, "in_HSE06": {"coupling_eV_per_u½Å": 0.011, "coupling_taken_at": "Ge_Al–Zn_Al(0)", "Sommerfeld_factor_at_300_K": 11.0}}, "hole_capture": {"reaction": "Ge_Al–Zn_Al(0) + h⁺ → Ge_Al–Zn_Al(+1)", "centre": "neutral", "energy_released_eV": {"HSE06": 0.41, "DD-r²SCAN": 0.9, "HISS": 0.8, "r²SCAN": 0.08}, "barrier_rests_on_an_extended_curve_in": "DD-r²SCAN", "barrier_on_the_curves_eV": {"HSE06": 0.01, "DD-r²SCAN": 0.03, "HISS": 0.0, "r²SCAN": 0.07}, "Marcus's_barrier_eV": {"HSE06": 0.02, "DD-r²SCAN": 0.0, "HISS": 0.0, "r²SCAN": 0.08}, "emitted_light_eV": {"DD-r²SCAN": 0.22}, "absorbed_light_that_frees_the_carrier_eV": {"HSE06": 1.16, "DD-r²SCAN": 1.8, "HISS": 1.81, "r²SCAN": 0.58}, "doubts_on_the_cross_section": "A value over 2.7e-14 cm² passes what s-wave scattering allows at 300 K, so it only shows that the capture is very fast.", "direct_multiphonon_cross_section_at_300_K_cm²": {"HSE06": 6.3e-14, "DD-r²SCAN": 6.7e-14, "HISS": 1.4e-13, "r²SCAN": 3.9e-15}, "its_range_among_the_hybrids_in_decades": 0.3, "in_HSE06": {"coupling_eV_per_u½Å": 0.099, "coupling_taken_at": "Ge_Al–Zn_Al(+1)", "Sommerfeld_factor_at_300_K": 1.0, "coefficient_at_300_K_cm³_per_s": 5.8e-07, "cross_section_cm²": {"150 K": 9.5e-14, "450 K": 4.7e-14}, "its_activation_energy_near_300_K_eV": -0.02}}, "agreement_between_methods": {"the_level_lies": {"in the gap's lower half": "HSE06, DD-r²SCAN, HISS and r²SCAN"}, "the_lower_barrier_on_the_curves_is": {"the hole's": "HSE06, DD-r²SCAN, HISS and r²SCAN"}, "the_electron's_capture_is": {"inverted": "HSE06, DD-r²SCAN, HISS and r²SCAN"}, "the_hole's_capture_is": {"not inverted": "HSE06 and r²SCAN", "inverted": "DD-r²SCAN and HISS"}, "range_of_λ_among_the_hybrids_as_percent_of_its_mean": 32}, "atoms_in_HSE06": {"orbital_that_takes_the_carrier": "By Löwdin's projections at x = 0.5 and one k-point, which can make like atoms differ, it has 48% on N7 (mostly p), 8% on N5 (mostly p), 8% on N6 (mostly p) and 6% on Zn1 (mostly d), and 5% on the half of the atoms that is furthest from the defect.", "bonds_and_near_distances_that_change_most_Å_from_+1_to_0": ["N7–Zn1 2.220 → 2.021", "N1–Zn1 1.998 → 2.059", "Al1–N7 1.896 → 1.837", "Al3–N7 1.903 → 1.849", "Al2–N7 1.905 → 1.852", "N6–Zn1 1.954 → 2.005"], "columns": "atom | place at x = 0, in Å from the defect's middle | move to x = 1, in Å | moments at x = 0 and 1, in μB | Bader charges likewise", "nearest_atoms": ["Ge1 | 1.57 -0.01 0.07 | -0.02 -0.01 0.00 | 0.00 0.00 | 2.13 2.12", "Zn1 | -1.57 0.01 -0.07 | -0.01 0.00 0.16 | 0.07 0.00 | 1.12 1.11", "N1 | 0.12 -0.95 -0.53 | 0.00 0.00 -0.02 | 0.03 0.00 | -2.02 -2.05", "N2 | 3.11 -0.89 -0.52 | 0.00 0.00 0.00 | 0.00 0.00 | -2.21 -2.22", "N3 | 1.56 1.77 -0.52 | 0.00 0.00 0.00 | 0.00 0.00 | -2.21 -2.21", "N4 | 1.57 0.00 1.95 | -0.01 0.00 0.00 | 0.00 0.00 | -2.23 -2.22", "N5 | -3.20 -0.96 -0.53 | 0.00 0.00 -0.03 | 0.06 0.00 | -2.25 -2.32", "N6 | -1.55 1.91 -0.53 | 0.00 0.00 -0.03 | 0.05 0.00 | -2.26 -2.32", "N7 | -1.55 0.00 2.15 | 0.01 0.00 -0.04 | 0.53 0.00 | -1.87 -2.33", "Al1 | 0.04 -0.94 2.58 | -0.06 0.03 0.01 | 0.02 0.00 | 2.48 2.48", "Al2 | -3.16 -0.93 2.56 | 0.06 0.03 0.01 | 0.02 0.00 | 2.48 2.48", "Al3 | -1.55 1.86 2.57 | 0.00 -0.07 0.01 | 0.02 0.00 | 2.48 2.48"]}, "curves_in_HSE06": {"columns": "x | Q in u½Å | the cell's energy in eV above its own minimum, of Ge_Al–Zn_Al(+1) | of Ge_Al–Zn_Al(0). Brackets mark a point that the curve leaves out, as one charge's electrons are changing their state there or before it, and a dash one that wasn't obtained.", "points": ["-2.66 | -4.20 | 2.594 | 6.042", "-1.94 | -3.06 | 1.395 | 4.083", "-1.27 | -1.99 | 0.598 | 2.539", "-0.61 | -0.97 | 0.141 | 1.353", "0.00 | 0.00 | 0.000 | 0.547", "0.25 | 0.39 | 0.023 | 0.315", "0.50 | 0.79 | 0.093 | 0.143", "0.75 | 1.18 | 0.207 | 0.037", "1.00 | 1.58 | 0.360 | 0.000", "1.49 | 2.35 | (0.681) | 0.154", "1.96 | 3.09 | – | 0.623", "2.41 | 3.80 | – | 1.429", "2.85 | 4.49 | – | 2.638"]}, "host_crystal": {"primitive_cell_Å": ["3.1071 0.0000 0.0000", "-1.5536 2.6908 0.0000", "0.0000 0.0000 4.9789"], "supercell_matrix": [[-4, 0, 0], [1, -2, 2], [2, 5, 0]], "nearest_image_Å": 12.4, "means_over_directions_in_r²SCAN": {"optical_permittivity": 4.24, "static_permittivity": 8.23, "mean_longitudinal_optical_phonon_meV": 113}, "masses_of_one_band_and_valley_in_HSE06": {"electron": {"density_of_states": 0.3, "harmonic_mean": 0.3}, "hole": {"density_of_states": 1.6, "harmonic_mean": 0.64}}}, "run_times": ["HSE06 relaxation and search for lower electronic states in our DFT code, 3 runs (160 atoms): 18 to 23 s each on one H100.", "HSE06 in our DFT code: both charges' relaxations, the points of both curves, and the searches for lower electronic states (160 atoms): 111 s on one H100.", "HSE06 relaxation of the perfect supercell, and band edges in the primitive cell, in our DFT code (160 atoms): 16 s on one H200.", "HSE06 electron–phonon couplings with the band edges in our DFT code (160 atoms): 100 s on one H100.", "DD-r²SCAN in our DFT code: both charges' relaxations, the points of both curves, and the searches for lower electronic states (160 atoms): 138 s on one H100.", "DD-r²SCAN relaxation of the perfect supercell, and band edges in the primitive cell, in our DFT code (160 atoms): 17 s on one H200.", "HISS in our DFT code: both charges' relaxations, the points of both curves, and the searches for lower electronic states (160 atoms): 263 s on one H100.", "HISS relaxation of the perfect supercell, and band edges in the primitive cell, in our DFT code (160 atoms): 34 s on one H200.", "r²SCAN in our DFT code: both charges' relaxations, the points of both curves, and the searches for lower electronic states (160 atoms): 413 s on 32 vCPUs (Intel Xeon 6975P-C).", "r²SCAN relaxation of the perfect supercell, and band edges in the primitive cell, in our DFT code (160 atoms): 12 s on one H200."]}